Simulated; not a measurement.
{"material": "amorphous InGaZnO₄", "defect": "interstitial N", "method": "These results are calculated by density functional theory, in the hybrid HSE06 unless a key names another functional. The film is modelled by 6 periodic cells, with no surface, which were chosen from 8 for a low energy and a wide gap. First the learned potential PET-MAD-S 1.6 quenched them from the melt at about 60 K/ps, with springs to keep hot anions from pairing. r²SCAN then aged each by keeping whichever of over 100 local disturbances lowered it, and r²SCAN+rVV10 relaxed it to zero stress. Plain r²SCAN then relaxed its atoms once more. Each site is a random hollow of a cell. The film only relaxes about the defect, and isn't melted or annealed with it, so an impurity that was there during growth may be bonded otherwise. The search can move the defect by a bond or more, and to another place at each charge. Our plane-wave PAW DFT code relaxed each charge at fixed volume and spin, first in r²SCAN (500 eV) from distorted starts and from the neighbouring charges' structures, and then in HSE06 (450 eV) from the best of those, at the k-point (¼, ¼, ¼), with Γ too for the band edges. Spin–orbit coupling and zero-point motion are left out. Charged cells have Kumagai and Oba's correction, and vertical levels that of Gake et al., both in our own code, with the film's dielectric constants from perturbation theory in r²SCAN, at Γ in one to three of its cells. A carrier that is trapped away from the defect gets a point charge of its own, even in a neutral cell. Where such a neutral has one pair and no spin, the defect's point charge is shifted by the dipole of the ions' moves. With a distant carrier the correction is rough, and can be off by more than the error stated below.", "known_error": "In our tests, mostly on vacancies, H and main-group guests in oxides and nitrides, a site's thermodynamic level in HSE06 moved by 0.05 eV in VASP at the same structures (root mean square), by 0.2 in a cell four times as large, and by 0.2 with 60% more starts, which moved a mean of six sites by 0.1. Most hardly moved, and a few by 1 eV or more. Those starts moved HSE06's vertical levels by 0.4 eV, and formation energies in both HSE06 and r²SCAN by 0.2, apart from two sites in Si₃N₄. Where we compared them, HSE06's gaps of such cells lay from about 1.5 eV under measured ones (SiO₂ and AlN) to about 1 over (Nb₂O₅), so whether a level near an edge is in a real film's gap isn't settled.", "check_against_measurements": "In HSE06, eleven vertical levels in amorphous oxides were 0.9 eV from measured absorption, photoemission and detrapping energies (root mean square), which misses our bar of 0.6, though an absorption also has the attraction that these leave out. The error in a change was 1.2 eV, against 2.1 for predicting none. HSE06's thermodynamic levels in two silicate glasses failed against redox potentials in melts: under 80% of pairs were in order, and changes were worse than predicting none. A melt compensates each charge and these cells don't, and the errors follow the defect's charge, by about 1 eV for each unit.", "definitions": "A level is the Fermi level at which two relaxed charges are equal in energy, whatever barrier lies between them. A vertical level keeps the atoms of its first charge, and has no attraction between electron and hole. Each method's edges are its own highest filled and lowest empty levels of the same cell with nothing added. They can be tail states, and they and the film's own traps can lie on the miscoordinated atoms that a fast quench leaves. U is the level at which a charge gains an electron less that at which it loses one. It is given only at sites where every carrier is on or beside the defect, so its mean needn't be the difference of the mean levels. A carrier counts as spread if under about half of it lies in a sphere of 15 atoms' volume. So small a cell can't hold a shallow, hydrogen-like state. A state with no unpaired electron is spin-restricted. Some vertical levels' final states were also tried with two unpaired electrons, of parallel or opposed spins, and the lowest that is on or beside the defect counts. Each method has its own state of each charge, which is the lowest that it found before any correction, except that one with a spread carrier has to be 0.7 eV lower to count, and one with a carrier trapped elsewhere 0.5 eV. Charges that weren't tried can be lower, as the film itself can trap further carriers. A bond is any contact within 0.45 Å of the covalent radii's sum that no third atom bridges at over 80°. But two cations, or two anions, that have two N or O neighbours in common count as bonded only if they share a filled orbital near the gap. Formation energies have the Fermi level at the method's own valence edge, and exchange atoms with N₂ molecules. They leave out what the glass itself gained, where undoing the defect shows a gain. An atom's spin or share is that in its Voronoi cell. Where a state lists contacts between the film's cations, two that have an N or O neighbour in common appear only if they share a filled orbital near the gap. A real bond can be missing from that list.", "charges_tried": ["+1", "0", "−1", "−2", "−3"], "site": "2 of 6", "place_angstrom": [8.03, 2.67, 1.21], "the_host_cells_atoms_by_number_of_bonds_in_r2scan": {"Ga": {"4": 6, "5": 8, "6": 1}, "In": {"5": 10, "6": 5}, "O": {"3": 24, "4": 36}, "Zn": {"4": 9, "5": 6}}, "structure_before_relaxing_made_from_the_r2scan_host": {"lattice_angstrom": [[10.762, 0.066, 0.097], [0.063, 10.805, 0.177], [0.095, 0.18, 10.939]], "positions_angstrom": {"Ga1": [2.59, 1.94, 9.95], "Ga2": [9.46, 5.18, 1.3], "Ga3": [8.39, 5.13, 3.94], "Ga4": [1.26, 4.55, 8.1], "Ga5": [6.29, 9.72, 11.12], "Ga6": [4.01, 0.73, 1.12], "Ga7": [6.74, 2.55, 2.58], "Ga8": [10.68, 6.8, 5.81], "Ga9": [8.2, 8.57, 4.91], "Ga10": [0.87, 7.82, 10.65], "Ga11": [3.27, 10.95, 4.59], "Ga12": [10.82, 9.31, 8.26], "Ga13": [5.03, 8.96, 6.16], "Ga14": [10.84, 10.17, 5.41], "Ga15": [7.65, 3.0, 7.92], "In16": [9.28, 6.02, 9.02], "In17": [0.11, 2.49, 3.29], "In18": [4.53, 4.32, 8.61], "In19": [1.58, 4.73, 0.12], "In20": [3.79, 6.86, 1.08], "In21": [5.02, 1.25, 7.4], "In22": [2.47, 7.81, 7.76], "In23": [6.45, 4.66, 0.59], "In24": [7.12, 6.26, 6.6], "In25": [5.58, 7.35, 9.18], "In26": [9.94, 1.98, 0.24], "In27": [10.5, 1.49, 8.12], "In28": [7.66, 9.73, 8.04], "In29": [9.11, 10.71, 2.88], "In30": [1.54, -0.77, 1.87], "O31": [0.79, 1.58, 9.8], "O32": [6.65, 2.2, 6.33], "O33": [8.01, 4.81, 7.81], "O34": [10.56, 5.55, 7.14], "O35": [3.7, 5.92, 4.23], "O36": [1.93, 3.27, 3.97], "O37": [2.5, 5.78, 7.56], "O38": [8.74, 2.41, 9.47], "O39": [5.19, 3.3, 3.35], "O40": [0.21, 6.23, 1.0], "O41": [3.24, 0.99, 2.78], "O42": [0.17, 4.73, 9.59], "O43": [0.91, 6.65, 4.17], "O44": [9.47, 10.35, 9.03], "O45": [1.7, 10.01, 4.28], "O46": [2.45, 6.85, 10.43], "O47": [6.78, 5.02, 4.88], "O48": [5.78, 6.3, 1.88], "O49": [5.98, 2.78, 8.81], "O50": [10.55, 3.63, 1.44], "O51": [3.52, 1.16, 5.84], "O52": [9.92, 0.97, 4.46], "O53": [4.34, 8.73, 8.19], "O54": [4.11, 3.74, 6.53], "O55": [4.89, 8.53, 10.82], "O56": [5.25, 6.01, 7.52], "O57": [10.02, 9.07, 4.0], "O58": [6.51, 7.97, 5.59], "O59": [0.98, 3.03, 7.03], "O60": [4.65, 9.75, 4.46], "O61": [8.87, 6.41, 2.65], "O62": [7.66, 8.47, 0.38], "O63": [3.41, 2.37, 0.53], "O64": [7.3, 1.08, 3.52], "O65": [8.87, 6.82, 5.34], "O66": [8.54, 0.46, 0.73], "O67": [9.07, 2.29, 6.86], "O68": [7.85, 4.05, 2.41], "O69": [2.81, 10.54, 0.41], "O70": [7.53, 7.61, 8.38], "O71": [5.66, 10.69, 1.51], "O72": [9.84, 4.11, 4.41], "O73": [6.04, 10.35, 6.89], "O74": [6.3, 2.59, 0.79], "O75": [10.92, 0.94, 1.97], "O76": [0.5, 8.24, 6.59], "O77": [1.64, 9.1, 9.21], "O78": [10.29, 7.79, 9.43], "O79": [2.63, 3.78, 9.35], "O80": [3.59, 0.92, 8.82], "O81": [8.37, 5.52, 10.86], "O82": [0.57, 10.71, 7.01], "O83": [2.87, 4.91, 1.76], "O84": [3.44, 7.96, 5.93], "O85": [5.09, 5.59, 10.27], "O86": [6.61, 10.75, 9.64], "O87": [8.71, 9.92, 6.14], "O88": [10.83, 8.96, 1.07], "O89": [7.55, 9.1, 3.23], "O90": [2.63, 8.15, 2.28], "Zn91": [9.31, 9.74, 10.92], "Zn92": [3.38, 3.04, 2.48], "Zn93": [2.5, 2.79, 5.85], "Zn94": [7.36, 7.53, 2.01], "Zn95": [2.01, 5.19, 3.55], "Zn96": [7.1, 1.61, 10.35], "Zn97": [2.75, 7.88, 4.16], "Zn98": [6.07, 10.35, 3.41], "Zn99": [5.56, 3.35, 5.28], "Zn100": [5.35, 5.39, 3.52], "Zn101": [10.04, 3.86, 6.28], "Zn102": [10.63, 7.55, 2.73], "Zn103": [8.13, 1.13, 5.47], "Zn104": [3.49, 9.87, 9.66], "Zn105": [3.84, 5.79, 6.11], "N106": [8.03, 2.67, 1.21]}}, "gap_in_hse06_ev": 2.61, "gap_in_r2scan_ev": 1.39, "levels": [{"charges": "+1/0", "above_valence_edge_in_hse06_ev": 1.87, "below_conduction_edge_in_hse06_ev": 0.75, "above_valence_edge_in_r2scan_ev": 0.9}, {"charges": "0/−1", "above_valence_edge_in_hse06_ev": 1.6, "below_conduction_edge_in_hse06_ev": 1.01, "above_valence_edge_in_r2scan_ev": 0.72}, {"charges": "−1/−2", "above_valence_edge_in_hse06_ev": 3.86, "below_conduction_edge_in_hse06_ev": -1.25, "above_valence_edge_in_r2scan_ev": 2.71, "notes_on_hse06": ["Here it lies above the conduction edge, so charge −2 is at best metastable."]}, {"charges": "−2/−3", "above_valence_edge_in_hse06_ev": 2.88, "below_conduction_edge_in_hse06_ev": -0.27, "above_valence_edge_in_r2scan_ev": 2.0, "notes_on_hse06": ["Here it lies above the conduction edge, so charge −3 is at best metastable."]}, {"charges": "+1/−1", "above_valence_edge_in_hse06_ev": 1.74, "below_conduction_edge_in_hse06_ev": 0.88, "above_valence_edge_in_r2scan_ev": 0.81}, {"charges": "−1/−3", "above_valence_edge_in_hse06_ev": 3.37, "below_conduction_edge_in_hse06_ev": -0.76, "above_valence_edge_in_r2scan_ev": 2.36, "notes_on_hse06": ["Here it lies above the conduction edge, so charge −3 is at best metastable."]}], "vertical_levels": [{"from_charge": "0", "to_charge": "−1", "above_valence_edge_in_hse06_ev": 3.67, "below_conduction_edge_in_hse06_ev": -1.06, "notes_on_hse06": ["Here it lies within the conduction band."]}, {"from_charge": "−1", "to_charge": "0", "above_valence_edge_in_hse06_ev": 0.35, "below_conduction_edge_in_hse06_ev": 2.26}, {"from_charge": "−2", "to_charge": "−1", "above_valence_edge_in_hse06_ev": 0.79, "below_conduction_edge_in_hse06_ev": 1.82}, {"from_charge": "−3", "to_charge": "−2", "above_valence_edge_in_hse06_ev": 1.24, "below_conduction_edge_in_hse06_ev": 1.37}], "u_by_charge_in_hse06_ev": {"0": -0.26, "−1": 2.25, "−2": -0.98}, "states_in_hse06": [{"charge": "+1", "unpaired_electrons": 2, "carriers": "on or beside the defect", "lowest_of_the_charges_tried_at_fermi_levels": "below 1.74 eV", "formation_energy_in_hse06_ev": 1.82, "formation_energy_in_r2scan_ev": 2.59, "correction_included_in_hse06_ev": 0.22, "bonds_of_the_added_N": "O at 1.23, Zn at 2.18, In at 2.24 Å", "new_bonds_between_anions": ["O38–N106 at 1.23 Å"], "atoms_with_most_spin": [{"atom": "N106", "spin": 1.09}, {"atom": "O38", "spin": 0.62, "from_the_added_atom_angstrom": 1.2, "bonds": "N at 1.23, Ga at 2.25 Å"}], "other_minima": [{"uncorrected_energy_over_this_in_hse06_ev": 0.22, "unpaired_electrons": 0}, {"uncorrected_energy_over_this_in_hse06_ev": 0.74, "unpaired_electrons": 0}, {"uncorrected_energy_over_this_in_hse06_ev": 0.88, "unpaired_electrons": 2}, {"uncorrected_energy_over_this_in_hse06_ev": 0.94, "unpaired_electrons": 0}], "unpaired_electrons_tried_in_either_method": [0, 2], "starts": {"HSE06": 5, "r²SCAN": 27}, "largest_force_ev_per_angstrom": 0.017, "relaxed_positions_of_atoms_that_moved_over_0.15_angstrom": {"Ga15": [7.45, 3.09, 7.58], "In21": [4.89, 1.32, 7.28], "In26": [10.2, 1.73, 0.48], "In27": [10.59, 1.48, 7.98], "In30": [1.55, -0.92, 1.89], "O32": [6.56, 2.23, 6.15], "O33": [8.1, 4.81, 7.58], "O38": [8.94, 3.04, 9.26], "O51": [3.31, 1.12, 5.9], "O63": [3.22, 2.32, 0.56], "O66": [8.73, 0.3, 0.8], "O67": [8.97, 2.2, 6.92], "O72": [9.71, 4.04, 4.49], "O74": [6.03, 2.65, 0.83], "O75": [11.08, 0.88, 2.15], "Zn96": [6.65, 1.7, 10.33], "Zn99": [5.45, 3.47, 5.22], "Zn101": [9.87, 3.95, 6.39], "N106": [8.43, 2.63, -0.55]}}, {"charge": "0", "unpaired_electrons": 1, "carriers": "on or beside the defect", "formation_energy_in_hse06_ev": 3.69, "formation_energy_in_r2scan_ev": 3.5, "bonds_of_the_added_N": "O at 1.34, Ga at 1.92, In at 2.13 Å", "new_bonds_between_anions": ["O50–N106 at 1.34 Å"], "atoms_with_most_spin": [{"atom": "N106", "spin": 0.69}, {"atom": "O50", "spin": 0.23, "from_the_added_atom_angstrom": 1.3, "bonds": "N at 1.34, In at 2.25, In at 2.28 Å"}], "unpaired_electrons_tried_in_either_method": [1, 3], "starts": {"HSE06": 2, "r²SCAN": 27}, "largest_force_ev_per_angstrom": 0.045, "relaxed_positions_of_atoms_that_moved_over_0.15_angstrom": {"Ga2": [9.45, 5.41, 1.13], "In17": [0.23, 2.34, 3.42], "In19": [1.76, 4.83, 0.07], "In26": [9.83, 1.77, 0.2], "O50": [11.4, 3.59, 1.62], "O66": [8.49, 0.3, 0.74], "O68": [7.68, 4.09, 2.4], "O81": [8.28, 5.67, 10.77], "O83": [3.0, 4.99, 1.74], "N106": [10.12, 3.62, 1.23]}}, {"charge": "−1", "unpaired_electrons": 0, "carriers": "on or beside the defect", "lowest_of_the_charges_tried_at_fermi_levels": "above 1.74 eV", "formation_energy_in_hse06_ev": 5.29, "formation_energy_in_r2scan_ev": 4.22, "correction_included_in_hse06_ev": 0.03, "bonds_of_the_added_N": "O at 1.46, Ga at 1.91, Zn at 1.99, In at 2.15 Å", "new_bonds_between_anions": ["O74–N106 at 1.46 Å"], "other_minima": [{"uncorrected_energy_over_this_in_hse06_ev": 0.32, "unpaired_electrons": 0}], "unpaired_electrons_tried_in_either_method": [0, 2], "starts": {"HSE06": 3, "r²SCAN": 29}, "largest_force_ev_per_angstrom": 0.022, "relaxed_positions_of_atoms_that_moved_over_0.15_angstrom": {"O31": [0.73, 1.43, 9.69], "O50": [10.22, 3.53, 1.53], "O63": [2.05, 2.63, 0.72], "O68": [7.65, 4.05, 2.43], "O69": [2.83, 10.7, 0.39], "O71": [5.69, 10.5, 1.58], "O74": [4.67, 2.36, 0.63], "O83": [3.0, 5.03, 1.79], "Zn92": [3.29, 3.02, 2.32], "N106": [6.1, 2.55, 0.75]}}, {"charge": "−2", "unpaired_electrons": 1, "carriers": "on or beside the defect", "formation_energy_in_hse06_ev": 9.15, "formation_energy_in_r2scan_ev": 6.93, "correction_included_in_hse06_ev": 0.42, "bonds_of_the_added_N": "Ga at 1.87, In at 2.08, In at 2.15 Å", "atoms_with_most_spin": [{"atom": "N106", "spin": 0.77}, {"atom": "O50", "spin": 0.17, "from_the_added_atom_angstrom": 2.4, "bonds": "In at 2.06, Zn at 2.12, In at 2.30, In at 2.46 Å"}], "unpaired_electrons_tried_in_either_method": [1], "starts": {"HSE06": 2, "r²SCAN": 32}, "largest_force_ev_per_angstrom": 0.025, "relaxed_positions_of_atoms_that_moved_over_0.15_angstrom": {"In17": [0.09, 2.57, 3.13], "O39": [5.03, 3.19, 3.35], "O41": [3.17, 0.92, 2.65], "O50": [12.02, 3.07, 1.3], "O63": [3.74, 2.29, 0.34], "O68": [7.41, 4.24, 2.56], "O74": [6.46, 2.62, 0.76], "O75": [10.88, 0.76, 1.99], "O81": [8.31, 5.68, 10.86], "O83": [3.05, 5.05, 1.78], "Zn92": [3.11, 2.97, 2.24], "Zn96": [7.25, 1.58, 10.38], "Zn100": [5.29, 5.27, 3.42], "N106": [9.63, 3.43, 1.65]}}, {"charge": "−3", "unpaired_electrons": 0, "formation_energy_in_hse06_ev": 12.04, "formation_energy_in_r2scan_ev": 8.93, "correction_included_in_hse06_ev": 1.02, "bonds_of_the_added_N": "Ga at 1.84, Zn at 1.94, Ga at 2.04, In at 2.07 Å", "other_minima": [{"uncorrected_energy_over_this_in_hse06_ev": 0.15, "unpaired_electrons": 0}], "unpaired_electrons_tried_in_either_method": [0], "starts": {"HSE06": 2, "r²SCAN": 14}, "largest_force_ev_per_angstrom": 0.018, "relaxed_positions_of_atoms_that_moved_over_0.15_angstrom": {"Ga1": [2.59, 1.97, 10.15], "Ga2": [9.07, 5.03, 1.36], "Ga5": [6.27, 9.55, 11.14], "Ga6": [4.63, 1.08, 1.02], "Ga11": [3.42, 11.08, 4.38], "Ga14": [11.07, 10.29, 5.3], "In16": [9.21, 5.97, 9.15], "In18": [4.33, 4.38, 8.58], "In21": [4.83, 1.32, 7.26], "In23": [6.2, 3.94, 0.01], "In26": [10.28, 1.84, 0.29], "In30": [1.78, -0.73, 1.72], "O31": [0.85, 1.29, 9.64], "O32": [6.59, 2.23, 6.55], "O33": [8.19, 4.81, 7.71], "O34": [10.68, 5.59, 7.06], "O39": [5.23, 3.25, 3.53], "O40": [-0.04, 5.97, 0.92], "O41": [3.51, 1.12, 2.59], "O45": [1.87, 10.09, 4.16], "O47": [6.75, 5.11, 5.0], "O48": [5.6, 6.58, 2.07], "O49": [6.08, 3.27, 8.99], "O50": [9.74, 3.31, 1.65], "O51": [3.38, 1.17, 5.75], "O57": [10.1, 9.1, 4.17], "O60": [4.76, 9.85, 4.49], "O63": [1.43, 2.69, 0.73], "O64": [7.43, 1.1, 3.62], "O66": [8.84, 0.24, 0.72], "O68": [7.54, 4.31, 2.55], "O69": [3.04, 10.83, 0.37], "O71": [5.59, 10.32, 1.61], "O73": [5.93, 10.41, 6.99], "O74": [3.94, 2.58, 0.21], "O75": [11.01, 0.76, 2.09], "O81": [8.08, 5.32, 10.8], "O87": [8.59, 9.99, 6.24], "O88": [10.93, 8.81, 1.12], "O89": [7.69, 9.12, 3.28], "Zn91": [9.35, 9.52, 10.88], "Zn92": [3.0, 2.97, 2.06], "Zn96": [7.51, 1.32, 10.58], "Zn97": [2.89, 7.84, 4.06], "Zn99": [5.65, 3.45, 5.39], "Zn100": [5.34, 5.22, 3.35], "N106": [6.39, 2.11, 0.97]}}]}